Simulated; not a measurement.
{"formula": "CrTh2N3", "space_group": "Immm", "property": "altermagnetism and spin splitting", "method": {"name": "r²SCAN", "program": "dft", "known_error": "Its classing of a given order agreed with a second analysis for all 137 antiferromagnets in our tests, so it is as sure as the calculated order and structure."}, "notes": ["The values leave out spin–orbit coupling.", "The remaining notes are on the crystal's structure and ground state.", "r²SCAN can give a metal moments that are too large, or that the real one lacks, and can choose the wrong order."], "structure": {"cell": {"a": 3.53, "b": 3.886, "c": 12.808}, "sites": [["Cr", "2a", 0, 0, 0], ["Th", "4i", 0, 0, 0.3563], ["N", "2d", 0.5, 0, 0.5], ["N", "4i", 0, 0, 0.1666]], "relaxed_in": "r²SCAN", "starting_structure": "a calculated one from the Materials Project"}, "values": {"is_altermagnet": false, "largest_spin_moment_within_a_sphere_μB": 2.22}, "ground_state": {"method": "r²SCAN", "program": "dft", "energy_above_hull_meV_per_atom": 0, "magnetic_order": "antiferromagnetic"}, "notes_on_the_results": {"notes": ["In the calculated order, spins are opposed in all of the Cr–Cr pairs at 3.53 Å and in all at 3.89 Å. The real crystal's pattern can be another.", "It isn't an altermagnet, since a translation takes one spin's atoms to the other's, which makes the two spins' bands the same at every k-point. None of the orders that were searched is one."]}}